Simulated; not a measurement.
{"formula": "Sr2Mg15Zn2", "space_group": "R-3m", "property": "optical response and colour of a metal", "method": {"name": "r²SCAN", "program": "dft", "known_error": "In our tests on 21 metals, its reflectance near 633 nm missed the measured one by 4 percentage points in the median, but by 19 to 28 in copper, TiN and AuAl₂, and in an earlier test by 38 in VN."}, "notes": ["The spectrum is that of independent particles, without local fields or spin–orbit coupling. The free electrons' damping isn't calculated, but taken as 0.1 eV. The transitions between bands are smeared by 0.1 eV, and their lifetimes, which would smooth peaks and dips, are left out.", "A reflectance is a flat surface's at normal incidence, and the colour is that of its mirror reflection in daylight. They and ε are means over polarisations. The film is free-standing and has that mean ε, and the sunlight is AM1.5G. The sphere is far smaller than the wavelength, and a value for a range is a mean over photon energy.", "The lowest plasmon is taken as the first energy at which ε₁ rises through zero with an ε₂ under 2, or under 5 if that zero is sharp. The strongest peak of energy loss can lie far higher. Over 8 eV ε₁ often grazes zero, so the plasmon can be many eV wide, and another zero could have counted. Its energy hasn't been tested against measurement."], "values": {"unscreened_plasma_energy_of_free_electrons_eV": 3.81, "least_unscreened_plasma_energy_over_polarisations_eV": 3.52, "polarisation_of_plasmon_and_onset": "along c", "lowest_plasmon_eV": 10.33, "interband_onset_eV": null, "reflectance_percent": {"450 nm": 81, "550 nm": 81, "633 nm": 81, "650 nm": 80}, "permittivity_at_633_nm": {"ε1": -24, "ε2": 17}, "interband_ε2": {"0.5 eV": 120, "0.75 eV": 66, "1 eV": 53, "1.25 eV": 44, "1.5 eV": 33, "2 eV": 16, "3 eV": 4.6, "5 eV": 1.0}, "plasmonic_quality_−ε1/ε2_at_633_nm": 1.4, "colour_CIELAB": {"L*": 92, "a*": 0, "b*": 0, "C*": 0}, "sunlight_absorbed_by_an_opaque_piece_percent": 20, "daylight_through_a_10_nm_film_percent": 23, "width_of_hyperbolic_range_eV": 0.0, "absorption_of_a_small_sphere_in_water_um2_per_um3": {"400 to 700 nm": 10, "700 to 1350 nm": 2.6}, "mean_interband_ε2_from_800_to_2500_nm": 57}, "structure": {"cell": {"a": 10.331, "c": 15.215}, "sites": [["Sr", "6c", 0, 0, 0.3314], ["Mg", "9d", 0.5, 0, 0.5], ["Mg", "18f", 0.2915, 0, 0], ["Mg", "18h", 0.1658, 0.8342, 0.1797], ["Zn", "6c", 0, 0, 0.0905]], "relaxed_in": "r²SCAN", "starting_structure": "a calculated one from the Alexandria database"}, "ground_state": {"method": "r²SCAN", "program": "dft", "energy_above_hull_meV_per_atom": 61, "magnetic_order": "none"}, "notes_on_the_results": {"notes": ["The free electrons' plasma energy is 3.81 eV (3.5 across c and 4.3 along c). The plasmon is given for light polarised along c, where the crystal conducts best. With the transitions between bands, the lowest plasmon lies at 10.33 eV, where that polarisation's ε₁ rises through zero and ε₂, with the free electrons' part, is 0.14.", "For light polarised along c, the ε₂ of the transitions between bands is already over 1 at 0.3 eV, the lowest energy that is looked at, so no onset is given. A clear window, in which it stays under 1 just above the plasmon, is looked for only where the plasmon lies under 5 eV.", "The absorption of a small sphere of it in water has no strong, clear peak between 0.5 and 5 eV, but rises to 507 μm² per μm³ by 5 eV. The sphere's plasmon needs ε₁ near −3.5 and a small ε₂."]}, "run_times": {"this_property": ["r²SCAN single point with independent-particle optics (19 atoms, 175 k-points, 239 bands, k·p interpolation between the k-points): 1.9 min on 16 vCPUs (Intel Xeon)."]}}